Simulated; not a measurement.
{"formula": "InSe", "space_group": "C2/m", "property": "point defect", "of": {"defect": "F on Se's site"}, "method": {"name": "HSE06 supercell at one k-point, with the atoms held where r²SCAN+rVV10 left them after a search in PBEsol, and corrected for its size", "program": "VASP 6.6.1, with our DFT code for the band gap and the permittivities, and pydefect 0.10.1 for the correction", "known_error": "Twenty donors' levels were 0.13 eV from measured ones on average, but the eight deeper than 0.1 eV were 0.3 off and the worst 1.2."}, "notes": ["Charges from +1 to −1 were calculated, in a supercell of 48 atoms whose images lie 11.1 Å apart. There, at one mean-value k-point, away from Γ, VASP relaxed nine defect structures with PBEsol, and then, with r²SCAN+rVV10, the best at each charge that the defect held. A relaxation stops, often at its first step in the second functional, once it is predicted to gain under 4 meV more in the first or 8 meV in the second, and that gain is counted. One that runs out of steps may have up to 50 meV left. The size correction (after Kumagai and Oba) uses a static permittivity of 11 to 20 by axis.", "Only the nearest neighbours are listed, so longer bonds may be left out.", "The remaining notes are on the crystal's structure and ground state.", "The gap in r²SCAN+rVV10 is typically 20 to 30% too narrow, by our tests."], "caution": "The crystal's structure or ground state is in some doubt; see the notes after the results.", "values": {"host_band_gap_eV": 1.58, "stable_charges": [1, -1], "transition_levels": [{"charges": "+1/-1", "above_valence_band_eV": 1.33, "below_conduction_band_eV": 0.24}]}, "structure": {"cell": {"a": 11.752, "b": 4.106, "c": 4.711, "beta": 110.35}, "sites": [["In", "4i", 0.1131, 0, 0.4644], ["Se", "4i", 0.3424, 0, 0.8506]], "relaxed_in": "r²SCAN+rVV10", "starting_structure": "a calculated one from the Materials Project"}, "ground_state": {"method": "r²SCAN+rVV10", "program": "our DFT code", "energy_above_hull_meV_per_atom": 14, "magnetic_order": "none"}, "notes_on_the_results": {"notes": ["VASP then ran HSE06 on two of the defect's structures and on the perfect cell, with the atoms held. Those are the states that were stable in r²SCAN or might become so, and the hybrid hasn't tested any other charge. The valence-band top is the perfect cell's highest level, moved by r²SCAN's step from its k-point to the true top, and the gap of 1.6 eV is HSE06's by our DFT code.", "As the Fermi level rises through the gap, the defect's charge goes from +1 to −1. (+1/−1) lies 1.33 eV above the valence-band top and 0.24 eV below the conduction-band bottom. It takes more than one electron at once (negative U), and there the charge 0 lies 0.23 eV higher by a hydrogen-like estimate.", "Counting from the valence-band top, the study from r²SCAN+rVV10's energies, in the same gap, has (+1/−1) at 1.19 eV.", "At a charge of +1, it has 3 In at 2.33 to 2.37 Å, where Se had 3 In at 2.68 Å, and lies 0.9 Å off the site. At a charge of −1, it has 3 In at 2.16 to 2.76 Å, where Se had 3 In at 2.68 Å, and lies 0.9 Å off the site.", "The remaining notes are on the crystal's structure and ground state.", "The crystal lies 14 meV per atom above another structure of this formula, one from the Materials Project in space group R3m."]}, "run_times": {"this_property": ["Our DFT code, r²SCAN single point, 2 runs (4 atoms): 6 s (100 k-points) and 10 s (360 k-points) on 4 vCPUs (AMD EPYC).", "Our DFT code, r²SCAN single point with band energies, 5 runs (4 atoms): from 6 s (100 k-points, bands at 11 k-points) to 10 s (100 k-points, bands at 156 k-points) on 4 vCPUs (AMD EPYC), summing to 38 s.", "Our DFT code, HSE06 single point with band energies (4 atoms, 147 k-points, bands at 8 k-points): 80 s on 16 vCPUs (AMD EPYC).", "Our DFT code, r²SCAN DFPT Γ-point phonons, permittivity and Born charges with their ground state (4 atoms, 147 k-points, 784-point k-mesh for the density and further k-points of its own for the field's response): 34 s on 16 vCPUs (AMD EPYC).", "pydefect, finite-size charge corrections, 10 runs: 2 to 3 s each on 4 vCPUs (AMD EPYC), summing to 22 s.", "Its runs, timed or not, include those on the perfect crystal, and the semilocal search for the defect's structures."]}}